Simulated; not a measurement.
{"formula": "RbPdPS4", "space_group": "I4/mcm", "property": "spin–orbit splittings at the band edges", "method": {"name": "r²SCAN with spin–orbit coupling", "program": "dft", "known_error": "In our tests on 11 semiconductors with no atom heavier than tellurium, r²SCAN's split-off energies were typically 5% under the measured ones (in Carrier and Wei, arXiv:cond-mat/0403409), while its gaps are usually too narrow, and its spin splittings have had only one test against measurement (Sakano et al., arXiv:1205.3005)."}, "notes": ["The bands, and so the gap, were made self-consistent with spin–orbit coupling, with no atom moved.", "The crystal has an inversion, which with time reversal keeps every level twofold, so no band's spins are split.", "Coordinates of k are in the reciprocal axes of the conventional cell.", "The remaining notes are on the crystal's structure and ground state.", "The gap in r²SCAN+rVV10 is typically 20 to 30% too narrow, by our tests."], "structure": {"cell": {"a": 8.073, "c": 12.316}, "sites": [["Rb", "4a", 0, 0, 0.25], ["Pd", "4d", 0, 0.5, 0], ["P", "4b", 0, 0.5, 0.25], ["S", "16l", 0.1363, 0.6363, 0.1413]], "relaxed_in": "r²SCAN+rVV10", "starting_structure": "a calculated one, made by putting other elements into a structure from the Materials Project or the Crystallography Open Database and relaxing it with the learned potential PET-OMat"}, "values": {"r²SCAN_gap_without_the_coupling_eV": 1.63, "r²SCAN_gap_with_the_coupling_eV": 1.63, "valence_top_at": "zone-boundary point k = (0, 0, 1)", "conduction_bottom_at": "zone-boundary point k = (0.5, 0.5, 0)", "valence_spin_splitting_meV": 0, "valence_spin_splitting_coefficient_α_eV_Å": 0, "conduction_spin_splitting_meV": 0, "conduction_spin_splitting_coefficient_α_eV_Å": 0}, "ground_state": {"method": "r²SCAN+rVV10", "program": "dft", "energy_above_hull_meV_per_atom": 0, "magnetic_order": "none"}, "notes_on_the_results": {"notes": ["Without the coupling, neither edge is a threefold level that lies clear of the other bands, so no split-off energy is given."]}, "run_times": {"this_property": ["r²SCAN single point, 2 runs (14 atoms): 14 s (3×3×3 k-mesh) and 17 s (5×5×5 k-mesh) on 4 vCPUs (Intel Xeon).", "r²SCAN single point with band energies, 2 runs (14 atoms, 3×3×3 k-mesh): 17 s (bands at 22 k-points) and 22 s (bands at 37 k-points) on 4 vCPUs (Intel Xeon).", "r²SCAN+SOC single point with band energies (14 atoms, 3×3×3 k-mesh, with a search for the band edges over many further k-points): 7 s on 16 vCPUs (AMD EPYC).", "Together these used 6.5 vCPU-minutes."]}}